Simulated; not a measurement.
{"formula": "PbTe", "space_group": "Fm-3m", "property": "core-level shift in X-ray photoemission", "of": {"line": "Pb 4f", "reference": "lead, in space group 225"}, "method": {"name": "r²SCAN without spin–orbit coupling, with a core electron taken out of one atom in a supercell of 32 atoms, and the valence electrons relaxed (ΔSCF). Our own script subtracts the reference crystal's result", "program": "VASP 6.6.1, with our DFT code and pydefect 0.10.1 for a charged supercell's images", "known_error": "In our tests on 31 lines of mostly covalent crystals with a gap and no oxygen or halogen, it missed the measured shifts by 0.3 eV on average, usually too high, and by about 0.9 in diamond, AlN and ZnS, while in ionic oxides most shifts were about 1 eV too high."}, "notes": ["The hole leaves the supercell charged. The screening part includes a correction of +0.09 eV for its periodic images, with the electrons' permittivity of 23.5 that our DFT code gives in r²SCAN.", "Counted from the valence band's top, as the known error's measurements of such crystals are too, a shift tells as much of that top as of the atom's charge. Counted from the Fermi level, as most spectra are, the line would lie higher by up to that top's real distance from the conduction band. The top is r²SCAN's, whose error differs between kinds of state, so a small shift between two crystals with unlike tops may be the functional's.", "If the valence band's top is mainly of the p states of Te, spin–orbit coupling would raise it, and the shift with it, by tenths of an eV.", "A positive shift is a higher binding energy than the reference's. The initial-state part is from the level's depth in the ground state, and the screening part is positive where the hole is screened less well than in the reference. Satellites, vibrations and surfaces are left out.", "The level's depth is from the crystal's own cell, and the screening part from two runs of the supercell with the same settings, with the hole and without. There the hole's atom is a species of its own, and the others may have softer PAW files.", "The reference was calculated at its measured structure.", "The remaining notes are on the crystal's structure and ground state.", "The ground state's two gaps alone don't show whether spin–orbit coupling has inverted the bands.", "Without spin–orbit coupling, the gap in r²SCAN+rVV10 of a compound of Pb, Bi or Po can be far wider than the real one, as it is in PbTe and Bi₂Te₃.", "With spin–orbit coupling a gap in r²SCAN+rVV10 is usually too narrow, unless the bands are inverted, so it needn't be nearer the real one than the gap without."], "values": {"binding_energy_from_the_valence_band_top_eV": 137.07, "binding_energy_shift_eV": 0.17, "initial_state_part_eV": -0.35, "screening_part_eV": 0.52, "counted_from": "the valence band's top", "reference_counted_from": "the Fermi level"}, "structure": {"cell": {"a": 6.492}, "sites": [["Pb", "4a", 0, 0, 0], ["Te", "4b", 0.5, 0.5, 0.5]], "relaxed_in": "r²SCAN+rVV10", "starting_structure": "a measured one from the Crystallography Open Database"}, "ground_state": {"method": "r²SCAN+rVV10", "program": "our DFT code", "energy_above_hull_meV_per_atom": 0, "magnetic_order": "none"}, "run_times": {"this_property": ["Our DFT code, r²SCAN DFPT permittivity and Born charges with their ground state (2 atoms, 8×8×8 k-mesh, 13×13×13 k-mesh for the density and further k-points of its own for the field's response): 43 s on 4 vCPUs (AMD EPYC).", "pydefect, image-charge correction: 2 s on 4 vCPUs (AMD EPYC).", "Its runs, timed or not, include those on its reference."]}}